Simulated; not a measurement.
{"formula": "Am(SO4)2·4H2O", "space_group": "Fddd", "property": "relaxed structure and formation energy", "method": {"name": "r²SCAN+rVV10", "program": "dft", "known_error": "On compounds of Pa to Cm in our tests, with or without rVV10, it missed over 50 measured formation enthalpies by 0.07 to 0.08 eV per atom and 147 volumes by 2.2% on average."}, "notes": ["DFT took every step of the relaxation. No distortion of lower symmetry was looked for, except any that an order of spins or orbitals brings, so the crystal may be unstable against one.", "The values with spin–orbit coupling rest on a further run, with no atom moved and the spins started along c. All the others leave it out. With Pa to Cm we haven't tested the coupling's effect on the formation energy against measurement, and it can differ much between functionals and between programs.", "The hull is built from a list of measured and predicted phases of these elements, in the same method. Most of those were relaxed by a learned potential and then loosely by DFT, which in a few left the potential's cell as it was.", "In our tests the cohesive energies of Th to Cm missed by up to 1 eV per atom.", "The density takes Am's mass number as 243.", "The formation energy leaves out zero-point energy, which matters with so much hydrogen.", "A label such as H1 counts that element's sites, in the structure's order.", "Nearly all the compounds of Am from which the hull is built are copies of like elements' compounds, so a missing competing phase is likelier than usual.", "A partly filled 5f shell has several states in r²SCAN, and a calculation can end in one that is up to 0.1 eV per atom above the lowest, with another gap and another ranking of the magnetic orders. In our tests against measurement, r²SCAN bound trivalent americium too weakly, by about 0.8 eV for each Am atom, and tetravalent by 0.4. So it can make americium divalent where it really isn't.", "The moments on americium are the spins alone, without the orbital moment, which opposes the spin and is usually as large or larger. The real moments on americium, and their order, may be quite different, or they may vanish.", "Americium has no stable isotope, so this crystal is radioactive.", "r²SCAN+rVV10 can choose the wrong magnetic order, or give one to a crystal that really has none."], "caution": "Some of these results are doubtful; see the notes after them.", "values": {"formation_energy_eV_per_atom": -1.485, "energy_above_hull_meV_per_atom": 10, "cohesive_energy_eV_per_atom": 4.17, "band_gap_eV": 0.38, "gap_is_direct": true, "least_direct_gap_eV": 0.38, "density_g_per_cm3": 3.81, "volume_Å3_per_atom": 9.61, "magnetic_order": "ferromagnetic", "kind_of_order_is_decided_in_this_method": false, "net_moment_μB_per_formula_unit": 5.0, "formation_energy_with_spin_orbit_eV_per_atom": -1.503, "band_gap_with_spin_orbit_eV": 0.37, "dimensions_of_bonding": 2, "is_polar": false, "nearest_neighbours_Å": {"H–O": 0.98, "S–O": 1.47, "Am–O": 2.3}, "neighbours": {"Am": "8 O (4 at 2.30 and 4 at 2.35 Å) [AmO₈ square antiprism]", "H1": "1 O at 0.98 Å, facing 1 O at 1.81 Å (O–H···O 164°)", "H2": "1 O at 0.99 Å, facing 1 O at 1.67 Å (O–H···O 174°)", "S": "4 O (2 at 1.47 and 2 at 1.49 Å)", "O1": "1 S at 1.47 Å", "O2": "1 S at 1.49 Å and 1 Am at 2.30 Å", "O3": "2 H at 0.98 and 0.99 Å (107° apart) and 1 Am at 2.35 Å"}, "lowest_mixture_of_other_formulas": [{"formula": "Am2(SO4)3·8H2O", "space_group": "C2/c", "share_of_atoms": 0.668, "formation_energy_eV_per_atom": -1.54, "structure_is_by_analogy": true}, {"formula": "(H3O)HSO4", "space_group": "P2_1/c", "share_of_atoms": 0.217, "formation_energy_eV_per_atom": -1.214, "structure_is_from": "the Materials Project"}, {"formula": "Am2(SO4)3", "space_group": "C2/c", "share_of_atoms": 0.092, "formation_energy_eV_per_atom": -2.173, "structure_is_by_analogy": true}, {"formula": "O2", "space_group": "C2/m", "share_of_atoms": 0.022, "formation_energy_eV_per_atom": -0.068, "structure_is_from": "the Materials Project"}], "energy_above_that_mixture_meV_per_atom": 10}, "structure": {"origin_choice": 2, "cell": {"a": 5.518, "b": 12.139, "c": 26.384}, "sites": [["Am", "8a", 0.125, 0.125, 0.125], ["H", "32h", 0.0539, -0.0002, 0.305], ["H", "32h", 0.1276, 0.35, 0.9801], ["S", "16g", 0.125, 0.125, 0.4285], ["O", "32h", 0.0932, 0.3601, 0.7097], ["O", "32h", 0.106, 0.0265, 0.8548], ["O", "32h", 0.1017, 0.3185, 0.304]], "relaxed_in": "r²SCAN+rVV10", "before_relaxation": {"source": "a guess, made by putting other elements into another crystal's structure, with its cell estimated from like compounds, by learned potentials and a fit to DFT's volumes", "space_group": "Fddd", "origin_choice": 2, "cell": {"a": 5.836, "b": 12.162, "c": 27.011}, "sites": [["Am", "8a", 0.125, 0.125, 0.125], ["H", "32h", 0.0541, 0.002, 0.3053], ["H", "32h", 0.1225, 0.3508, 0.9768], ["S", "16g", 0.125, 0.125, 0.4326], ["O", "32h", 0.0777, 0.3534, 0.7129], ["O", "32h", 0.0867, 0.0283, 0.85], ["O", "32h", 0.1007, 0.3144, 0.3053]]}}, "notes_on_the_results": {"notes": ["Through its 8 O, Am shares corners with 4 S. Through its 4 O, S shares corners with 2 Am.", "The strongest bonds, judged by their lengths, form layers, and the shortest contact between those is H–O at 1.67 Å. Between atoms other than H it is O–O at 2.65 Å.", "The formation energy is relative to double hcp Am (antiferromagnetic in r²SCAN+rVV10, unlike the real metal), H₂ molecules, orthorhombic S₈ and O₂ molecules.", "Another structure of this formula, one built by analogy with a form of PuH₈S₂O₁₂, in space group Pnma, lies 1 meV per atom below the crystal, which counts as a tie, and its volume is about 2% larger.", "The relaxed crystal is itself among the listed phases, one built by analogy with a form of CeH₈S₂O₁₂.", "The magnetic order is undecided, since the lowest states are too close to rank with confidence.", "A distortion to a lower symmetry shifts atoms by up to 0.03 Å, which is averaged out in the structure that is given.", "The band gap is direct, at a point near k = (0.27, 0.96, 0.98). Both edges of the gap belong to the majority spin. The conduction bands are as low at a point near k = (0.24, 0.75, 1), to within 0.01 eV. r²SCAN puts the filled 5f levels of americium too high and the empty ones too low, so the real gap may be much wider than r²SCAN's, as it was by 1.5 to 2 eV in our tests of three dioxides. Here k is in the reciprocal axes of the conventional cell.", "Spin–orbit coupling changes the gap by at most a third, and on average narrows the direct gaps by under a third of the least one, so the bands are taken not to be inverted by it.", "A run with spin–orbit coupling can settle in several states, so it was started both afresh and from the saved density of a run without the coupling. The start from the density gives the values with the coupling, since it ended 32 meV per Am atom below the fresh start, which had a gap of 0.33 eV. These starts can't rule out a still lower state. Each run that read the density was on the DFT code, and its time includes a repeat of the run that saved it."]}, "run_times": {"relaxation_and_ground_state": ["r²SCAN+rVV10 single point, 13 runs (spin-polarised): from 36 s (46 atoms, 48 k-points, light settings) to 3.3 min (92 atoms, 24 k-points, light settings) on 16 vCPUs (Intel Xeon), summing to 23 min.", "r²SCAN+rVV10 relaxation, 5 runs (spin-polarised): from 1.9 min (46 atoms, 120 k-points, 2 steps) to 38 min (92 atoms, 60 k-points, 7 steps) on 16 vCPUs (Intel Xeon), summing to 96 min.", "r²SCAN+rVV10 single point with band energies, 3 runs (46 atoms, spin-polarised): from 89 s (30 k-points, bands at 22 k-points) to 4.3 min (120 k-points, bands at 28 k-points) on 16 vCPUs (Intel Xeon), summing to 8.9 min.", "r²SCAN+rVV10+SOC single point with band energies, 4 runs (46 atoms, 30 k-points): from 9.6 min (bands at 22 k-points) to 45 min (with a search for the band edges over many further k-points) on 16 vCPUs (Intel Xeon), summing to 97 min.", "Together these used 60 vCPU-hours."]}}